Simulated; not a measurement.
{"formula": "AgAlSe2", "space_group": "I-42d", "property": "spin–orbit splittings at the band edges", "method": {"name": "r²SCAN with spin–orbit coupling", "program": "dft", "known_error": "In our tests on 11 semiconductors with no atom heavier than tellurium, r²SCAN's split-off energies were typically 5% under the measured ones (in Carrier and Wei, arXiv:cond-mat/0403409), while its gaps are usually too narrow, and its spin splittings have had only one test against measurement (Sakano et al., arXiv:1205.3005)."}, "notes": ["The bands, and so the gap, were made self-consistent with spin–orbit coupling, with no atom moved.", "Coordinates of k are in the reciprocal axes of the conventional cell.", "The remaining notes are on the crystal's structure and ground state.", "r²SCAN puts Cu's and Ag's filled d levels too high, so such a compound's gap is typically 0.6 to 1.1 eV too narrow, and can close."], "structure": {"cell": {"a": 6.001, "c": 10.935}, "sites": [["Ag", "4a", 0, 0, 0], ["Al", "4b", 0, 0, 0.5], ["Se", "8d", 0.2875, 0.25, 0.125]], "relaxed_in": "r²SCAN", "starting_structure": "a measured one from the Crystallography Open Database"}, "values": {"r²SCAN_gap_without_the_coupling_eV": 1.79, "r²SCAN_gap_with_the_coupling_eV": 1.75, "valence_top_at": "near k = (0.04, 0, 0)", "conduction_bottom_at": "Γ", "valence_split_off_energy_eV": 0.19, "valence_spin_splitting_meV": 30, "valence_spin_splitting_coefficient_α_eV_Å": 0.35, "conduction_spin_splitting_meV": 0, "conduction_spin_splitting_coefficient_α_eV_Å": "under 0.05"}, "measured": ["The measured band gap is 2.55 eV, at an unstated temperature, taken here to be of the form with space group I-42d (quoted by Jaffe and Zunger, Physical Review B, 1984).", "A measured gap includes the effects of vibrations and of spin–orbit coupling, which usually narrow it, and an optical one is lower again by the exciton's binding. Where the gap is indirect, a value that isn't said to be direct or indirect may be the lowest direct gap.", "Measured: band gap 2.55 eV.", "Measured: band gap 2.7 eV (powder, diffuse reflectance)."], "ground_state": {"method": "r²SCAN", "program": "dft", "energy_above_hull_meV_per_atom": 0, "magnetic_order": "none"}, "notes_on_the_results": {"notes": ["Without the coupling, the valence edge at Γ has three levels within 270 meV. With it, the second pair of levels there lies 226 meV lower than the first, and the third 378 meV lower. That fits one threefold level which the crystal field has split, with a split-off energy of 192 meV, though the levels' orbitals weren't examined.", "Without the coupling, the conduction edge isn't a threefold level that lies clear of the other bands, so it gets no split-off energy.", "Spins at the valence edge: the band's two branches lie 30 meV apart. The edge lies 0.044 Å⁻¹ from Γ, where time reversal makes them meet, and 8.0 meV higher than the band there. Near Γ they part by 2αk, with a linear coefficient α of 0.35 eV Å across [0 0 1] and next to nothing along it. The spins turn the opposite way to k as k goes round the point, in Dresselhaus's pattern. Their component along any one axis makes up at most 50% of their squared length, with each direction of k weighted by its splitting squared.", "Spins at the conduction edge: the band's two branches lie within 1 meV of each other. Near Γ they have no splitting that is linear in k, or one with a coefficient under 0.05 eV Å."]}, "run_times": {"this_property": ["r²SCAN+SOC single point with band energies (8 atoms, 75 k-points, with a search for the band edges): 1.9 min on 16 vCPUs (AMD EPYC)."]}}